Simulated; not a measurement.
{"formula": "Na4CoBr6", "space_group": "Cc", "property": "orbital make-up of the electronic states", "method": {"name": "r²SCAN+U+rVV10 (U = 2.3 eV on Co), with Löwdin's projections of the states", "program": "our DFT code", "known_error": "In our tests on eleven compounds of Cr to Ni, VASP's U, which acts on other orbitals than our DFT code's, gave the d states 1 to 9 points more of the valence edge, in one made the lowest empty state another band's, and moved the d states' centre up by up to 0.4 eV and the anion's p down by up to 0.6 in the five where those were compared, while another choice of orbitals often changes a share by 10 to 60% of itself."}, "notes": ["Our DFT code projects the states on free atoms' orbitals, made orthogonal by Löwdin's method, and our own script averages over energy, so counts and shares are approximate.", "A shell's centre is the mean energy of the middle 80% of its filled states, over all its element's atoms, and its marks are the means around their 10% and 90% points. Its count includes its share of the bonds, so a formally empty shell has one too.", "Energies are from the valence-band top, and states are counted down to −12 eV, or −17 for Br 4p. A shell may have gaps between its marks, so its centre is a mean and needn't be a level. Weight in a distant band can pull a mark far out, and the centre too.", "The U lowers the filled states of the shell that it acts on and raises the empty ones, so these figures depend on its size.", "The shares of the highest filled and the lowest empty state are means over any states that are degenerate with them. Those within 0.3 eV can differ, since a flatter band nearby can outweigh that state.", "The rest of the states lies in shells that aren't named, such as most elements' outer s, or in no orbital, as between the atoms. Most metals' empty p shells aren't projected on, so their neighbours' counts and shares take in part of that weight.", "These states are calculated without spin–orbit coupling, which would split Br 4p.", "The remaining notes are on the crystal's structure and ground state.", "In our tests on five chlorides and bromides, the gap in r²SCAN with a U was up to 1.5 eV too narrow.", "r²SCAN+U+rVV10 can choose the wrong magnetic order, or give one to a crystal that really has none."], "caution": "The crystal's structure or ground state is in some doubt; see the notes after the results.", "structure": {"cell": {"a": 13.425, "b": 7.606, "c": 13.87, "beta": 110.24}, "sites": [["Na", "4a", 0, 0.1093, 0], ["Na", "4a", 0.1285, 0.3149, 0.335], ["Na", "4a", 0.2874, 0.3223, 0.6859], ["Na", "4a", 0.3482, 0.1264, 0.0027], ["Co", "4a", 0.0522, 0.2297, 0.7423], ["Br", "4a", 0.08, 0.4846, 0.6481], ["Br", "4a", 0.1499, 0.0075, 0.2011], ["Br", "4a", 0.1379, 0.304, 0.9215], ["Br", "4a", 0.3112, 0.2337, 0.4995], ["Br", "4a", 0.3647, 0.3123, 0.189], ["Br", "4a", 0.4491, 0.2944, 0.8815]], "relaxed_in": "r²SCAN+U+rVV10 (U = 2.3 eV on Co)", "starting_structure": "a calculated one from the Alexandria database"}, "values": {"filled_shells": {"Co 3d": {"electrons_per_atom": 7.3, "centre_eV": -2.94, "lower_mark_eV": -4.5, "upper_mark_eV": -0.4}, "Br 4p": {"electrons_per_atom": 5.7, "centre_eV": -1.14, "lower_mark_eV": -2.5, "upper_mark_eV": -0.3}}, "shares_within_0.3_eV_of_the_valence_band_top_percent": {"Br 4p": 82, "Co 3d": 17, "the rest": 1}, "shares_within_0.3_eV_of_the_conduction_band_bottom_percent": {"Co 3d": 84, "Br 4p": 11, "the rest": 5}, "shares_of_the_highest_filled_state_percent": {"Br 4p": 91, "Co 3d": 8, "the rest": 1}, "shares_of_the_lowest_empty_state_percent": {"Co 3d": 85, "Br 4p": 10, "the rest": 5}}, "ground_state": {"method": "r²SCAN+U+rVV10", "program": "our DFT code", "energy_above_hull_meV_per_atom": 76, "magnetic_order": "antiferromagnetic"}, "notes_on_the_results": {"notes": ["The remaining notes are on the crystal's structure and ground state.", "The crystal's relaxation moved far from the starting structure.", "The spins lie 7.6 Å or more apart and hardly couple, so they would be paramagnetic at all but the lowest temperatures.", "The electrons with a U may settle in several states, and this is the lowest that a search found in this cell."]}, "run_times": {"this_property": ["Our DFT code, r²SCAN+U+rVV10 single point with density of states (44 atoms, 36 k-points, 200-point k-mesh for the density of states, spin-polarised): 12 min on 16 vCPUs (AMD EPYC)."]}}